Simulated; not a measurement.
{"formula": "GeSiSe3", "space_group": "C2/m", "property": "phonon spectrum", "method": {"name": "harmonic phonons by finite displacements in r²SCAN+rVV10", "program": "The DFT code for the forces and phonopy 4.13 for the interpolation, with our own scripts for the force constants and sums", "known_error": "In our tests of r²SCAN on insulators without moments, the highest optical frequency at Γ, without any longitudinal shift, was typically 1.3% from the measured one (91 crystals) and the entropy at 298 K 1.2% (62), with nine in ten within about 6 and 4%, but one soft polar mode was 30% too low."}, "notes": ["The force constants are from frozen waves at 14 distinct wavevectors, on a superlattice that is at least 14 Å across.", "The LO–TO splitting is from Born charges and ε∞ found by perturbation theory with r²SCAN.", "The optical frequencies at Γ are without the shift of the longitudinal modes.", "The sums over the modes are given whether or not the crystal survives to each temperature, and leave out anharmonicity and thermal expansion.", "An instability between the calculated wavevectors could be missed, as could a weak one to a uniform strain.", "The Debye temperature is that of a Debye spectrum with the same mean frequency, and can lie far from the usual one, which rests on the sound waves.", "The dispersion's lines are in the reciprocal axes of the conventional cell, and run from Γ up to the wave that doubles the primitive cell. A point with * is interpolated, which is least sure for the lowest branches, and can make a real mode imaginary. At ζ = 0 the longitudinal modes have their shift for that direction.", "Wavevectors q are in the reciprocal axes of the conventional cell."], "caution": "The crystal's structure or ground state is in some doubt; see the notes after the results.", "values": {"has_imaginary_modes": false, "highest_frequency_cm-1": 496, "optical_frequencies_at_gamma_cm-1": [34, 38, 44, 61, 65, 69, 73, 87, 95, 101, 111, 157, 157, 170, 171, 185, 186, 217, 220, 229, 230, 328, 330, 390, 392, 481, 492], "highest_longitudinal_frequency_at_gamma_cm-1": 495, "frequencies_at_zone_boundary_cm-1": {"q = (0, 0, 1/2)": [21, 24, 26, 26, 28, 35, 61, 65, 69, 73, 89, 93, 104, 108, 156, 158, 170, 171, 185, 186, 217, 220, 229, 237, 328, 329, 390, 391, 492, 493], "q = (1, 0, 0)": [27, 32, 35, 42, 49, 60, 60, 62, 85, 89, 89, 94, 98, 102, 123, 131, 171, 172, 197, 202, 222, 229, 231, 238, 328, 331, 402, 419, 492, 492], "q = (1, 0, 1/2)": [30, 31, 35, 40, 52, 55, 58, 65, 85, 88, 90, 94, 97, 102, 124, 129, 171, 172, 196, 202, 223, 228, 232, 238, 329, 330, 405, 415, 490, 494], "q = (1/2, 1/2, 1/2)": [45, 49, 69, 75, 86, 87, 94, 95, 110, 112, 120, 123, 137, 139, 153, 159, 186, 186, 196, 199, 201, 206, 220, 222, 369, 370, 400, 406, 426, 427], "q = (1/2, 1/2, 0)": [46, 48, 66, 78, 84, 89, 91, 96, 109, 113, 120, 123, 137, 138, 152, 159, 186, 186, 197, 199, 202, 205, 220, 222, 369, 370, 401, 406, 426, 427]}, "dispersion_cm-1": {"(ζ, 0, 0)": {"ζ = 0": [0, 0, 0, 34, 38, 44, 61, 65, 70, 73, 87, 95, 103, 111, 157, 157, 170, 171, 185, 196, 220, 222, 229, 235, 328, 330, 390, 413, 483, 492], "ζ = 1/2": [21, 26, 31, 37, 52, 57, 57, 62, 71, 75, 85, 92, 99, 105, 144, 148, 171, 172, 192, 199, 223, 226, 232, 233, 328, 330, 398, 416, 486, 493], "ζ = 1": [27, 32, 35, 42, 49, 60, 60, 62, 85, 89, 89, 94, 98, 102, 123, 131, 171, 172, 197, 202, 222, 229, 231, 238, 328, 331, 402, 419, 492, 492]}, "(0, ζ, 0)": {"ζ = 0": [0, 0, 0, 34, 38, 44, 61, 66, 69, 73, 88, 95, 101, 111, 157, 157, 170, 185, 186, 186, 217, 220, 229, 230, 330, 362, 390, 392, 481, 492], "ζ = 1/2": [47, 53, 70, 74, 80, 84, 93, 103, 109, 110, 122, 122, 137, 137, 153, 159, 186, 187, 197, 198, 202, 205, 220, 222, 368, 370, 402, 406, 425, 428], "ζ = 1": [27, 32, 35, 42, 49, 60, 60, 62, 85, 89, 89, 94, 98, 102, 123, 131, 171, 172, 197, 202, 222, 229, 231, 238, 328, 331, 402, 419, 492, 492]}, "(0, 0, ζ)": {"ζ = 0": [0, 0, 0, 34, 38, 44, 61, 65, 70, 73, 87, 95, 102, 111, 157, 157, 170, 171, 185, 186, 217, 220, 229, 237, 328, 330, 390, 392, 492, 493], "ζ = 1/4*": [12, 14, 16, 31, 34, 41, 61, 65, 70, 73, 88, 94, 103, 110, 156, 158, 170, 171, 185, 186, 217, 220, 229, 237, 328, 329, 390, 391, 492, 493], "ζ = 1/2": [21, 24, 26, 26, 28, 35, 61, 65, 69, 73, 89, 93, 104, 108, 156, 158, 170, 171, 185, 186, 217, 220, 229, 237, 328, 329, 390, 391, 492, 493]}}, "density_of_states": {"bin_width_cm-1": 25, "percent_of_modes": [1, 8, 10, 13, 10, 7, 5, 12, 11, 2, 0, 0, 0, 2, 5, 4, 3, 4, 1, 2]}, "mean_frequency_cm-1": 183, "mean_frequency_by_element_cm-1": {"Ge": 134, "Si": 353, "Se": 142}, "debye_temperature_of_the_mean_frequency_K": 351, "widest_gap_cm-1": 87, "branch_groups": [{"branches": 16, "range_cm-1": [0, 161], "kinetic_energy_percent": {"Se": 74, "Ge": 21}}, {"branches": 8, "range_cm-1": [170, 241], "kinetic_energy_percent": {"Se": 66, "Ge": 34}}, {"branches": 2, "range_cm-1": [328, 373], "kinetic_energy_percent": {"Si": 80, "Se": 19}}, {"branches": 4, "range_cm-1": [384, 496], "kinetic_energy_percent": {"Si": 85, "Se": 15}}], "zero_point_energy_meV_per_atom": 34.0, "vibrational_free_energy_meV_per_atom": {"50 K": 33, "100 K": 28, "200 K": 7, "298 K": -25, "600 K": -164, "1000 K": -407}, "vibrational_entropy_J_per_K_mol_atoms": {"50 K": 5.4, "100 K": 13.7, "200 K": 26.4, "298 K": 35.2, "600 K": 51.9, "1000 K": 64.4}, "isochoric_heat_capacity_J_per_K_mol_atoms": {"50 K": 8.5, "100 K": 15.4, "200 K": 21.0, "298 K": 22.9, "600 K": 24.4, "1000 K": 24.7}, "isochoric_specific_heat_at_298_K_J_per_g_K": 0.339, "mean_on_site_force_constant_N_per_m": {"Ge": 97, "Si": 230, "Se": 128}, "rms_displacement_along_one_axis_at_298_K_Å": {"Ge": 0.141, "Si": 0.111, "Se": 0.125}, "rms_displacement_along_one_axis_at_0_K_Å": {"Ge": 0.051, "Si": 0.05, "Se": 0.047}, "rms_displacement_by_axis_at_298_K_Å": {"Ge": {"a": 0.128, "b": 0.14, "c": 0.155}, "Si": {"a": 0.106, "b": 0.096, "c": 0.127}, "Se": {"a": 0.122, "b": 0.112, "c": 0.14}}}, "structure": {"cell": {"a": 11.943, "b": 3.627, "c": 11.646, "beta": 91.08}, "sites": [["Ge", "4i", 0.101, 0, 0.1245], ["Si", "4i", 0.3911, 0, 0.296], ["Se", "4i", 0.1478, 0, 0.5868], ["Se", "4i", 0.312, 0, 0.1205], ["Se", "4i", 0.4155, 0, 0.7193]], "relaxed_in": "r²SCAN+rVV10", "starting_structure": "a calculated one from the Alexandria database"}, "ground_state": {"method": "r²SCAN+rVV10", "program": "dft", "energy_above_hull_meV_per_atom": 63, "magnetic_order": "none"}, "notes_on_the_results": {"notes": ["The zone's boundary is listed only where a wave doubles the cell. The softest mode there has 69% of its kinetic energy on Se and 23% on Ge, and moves the atoms mostly along b.", "The remaining notes are on the crystal's structure and ground state.", "At its size, the gap in r²SCAN+rVV10 is typically 20 to 40% too narrow, by our tests, and can be under half the real one."]}, "run_times": {"this_property": ["r²SCAN+rVV10 single point (10 atoms, 96 k-points): 24 s on 4 vCPUs (AMD EPYC).", "r²SCAN+rVV10 single point, 82 runs: from 13 s (10 atoms, 96 k-points) to 41 s (20 atoms, 48 k-points) on 16 vCPUs (AMD EPYC), summing to 33 min.", "r²SCAN+rVV10 single point, 96 runs (40 atoms, 24 k-points): 24 s to 1.9 min each on 16 vCPUs, summing to 60 min.", "r²SCAN DFPT permittivity and Born charges with their ground state (10 atoms, 96 k-points, 324-point k-mesh for the density and further k-points of its own for the field's response): 94 s on 16 vCPUs (AMD EPYC).", "phonopy, phonon spectrum and thermal properties from given force constants (10 atoms): 4 s on 4 vCPUs (AMD EPYC).", "phonopy, phonon density of states from given force constants (10 atoms): 2 s on 4 vCPUs (AMD EPYC).", "phonopy, phonon dispersion from given force constants (10 atoms): 2 s on 4 vCPUs (AMD EPYC).", "Together these used 25 vCPU-hours."]}}